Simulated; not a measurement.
{"material": "amorphous Ga₂Si₂O₇ on InGaAs₂", "family": "amorphous insulators on silicon, germanium and other cubic channels", "design": {"channel": "InGaAs2", "host": "Si", "guest": "Ga", "share": 0.5, "nitrogen": 0}, "what": "one cell of amorphous Ga₂Si₂O₇", "formula": "Ga22O77Si22", "method": "Quenched from the melt with the learned potential PET-MAD, which also gave the vibrations, and relaxed with its cell in r²SCAN (our DFT code). The gap with vibrations is from one snapshot, so its difference from the gap at rest is noisy. A gap is at Γ. It passes over one filled level for every 20 anions, and up to as many empty ones that are spread over fewer than ten atoms. The optical permittivity is from r²SCAN in VASP.", "check_against_measurements": {"summary": "This method failed its check, against internal photoemission from one group on 12 channels and photoemission from seven groups on silicon. Between channels, a change in the insulator's conduction edge over the channel's valence edge was 0.68 eV off (root mean square), where 0.5 was allowed and predicting no change gives 0.70. A change of insulator was 0.69 eV off for electrons, against 0.64, and 0.87 for holes, against 0.92. Without silica, both were about twice as far off as predicting no change. Against internal photoemission, the conduction edges of insulators other than silica lay 0.5 eV too low on silicon, on average, and 0.5 eV too high on germanium. Barriers for holes were 0.7 eV too high on average, and Al₂O₃'s and HfO₂'s on silicon 0.9 to 2.3 eV too high. Nine of the alloy channels weren't compared, SiGe among them. The channel's gap, which the barrier for electrons subtracts, is unchecked, as are the density, the permittivity and the bonds.", "properties": {}}, "caveats": ["By our own rule, a cell is partly crystallised if its cations' strongest Bragg peak is over half a perfect crystal's. Glassy ones have 0.15 to 0.4 of it, and some lie between.", "The hybrid's gaps of these glasses can miss those of real films by about 2 eV either way. Silica's is 9.9 eV against a measured 8.9 (Afanas'ev and Stesmans, 2000)."], "quench_ps": 14.1, "partly_crystallised": false, "density_g_cm3": 3.048, "optical_permittivity_zz": 2.442, "gap_ev": {"r2scan": 3.362, "hse06": 4.568, "dielectric_dependent_pbe0": 6.982, "dielectric_dependent_pbe0_with_vibrations": 6.791}, "cations": {"Ga": {"anions_around": 4.182, "median_bond_angstrom": 1.889}, "Si": {"anions_around": 4.045, "median_bond_angstrom": 1.62}}, "largest_force_left_ev_angstrom": 0.023, "structure_from_learned_potential": {"lattice_angstrom": [[12.285, 0.0, 0.0], [0.0, 12.285, 0.0], [0.0, 0.0, 12.285]], "sites_fractional": [["O", 0.0363, 0.2838, 0.3725], ["Ga", 0.2578, 0.6609, 0.7055], ["Si", 0.1298, 0.6883, 0.4899], ["Ga", 0.8849, 0.6744, 0.5217], ["Si", 0.3652, 0.4752, 0.7534], ["O", 0.2019, 0.1234, 0.8342], ["O", 0.3341, 0.4218, 0.1691], ["O", 0.059, 0.1498, 0.1771], ["O", 0.8514, 0.8291, 0.4517], ["Si", 0.2193, 0.912, 0.1323], ["O", 0.629, 0.4532, 0.9619], ["Si", 0.9079, 0.3116, 0.3857], ["O", 0.3784, 0.877, 0.8763], ["O", 0.9008, 0.9486, 0.6514], ["Si", 0.7973, 0.0469, 0.169], ["Ga", 0.4467, 0.2541, 0.6584], ["O", 0.1979, 0.7036, 0.8398], ["Ga", 0.2985, 0.1209, 0.9645], ["O", 0.7488, 0.1164, 0.7215], ["Si", 0.2226, 0.8779, 0.5917], ["O", 0.8778, 0.6077, 0.0275], ["O", 0.2698, 0.8855, 0.2555], ["O", 0.5751, 0.9459, 0.9428], ["O", 0.2406, 0.5436, 0.0244], ["O", 0.509, 0.5473, 0.4681], ["O", 0.4944, 0.3475, 0.3637], ["Si", 0.8572, 0.068, 0.4108], ["O", 0.2054, 0.1156, 0.3358], ["Si", 0.5505, 0.2651, 0.2765], ["O", 0.4533, 0.24, 0.1889], ["O", 0.4177, 0.0712, 0.3521], ["O", 0.6712, 0.4343, 0.4523], ["Si", 0.7718, 0.3052, 0.1821], ["O", 0.1539, 0.6978, 0.3621], ["O", 0.4533, 0.4968, 0.8483], ["O", 0.8196, 0.7637, 0.6269], ["O", 0.0292, 0.5247, 0.8998], ["O", 0.3942, 0.5788, 0.6695], ["Ga", 0.205, 0.1527, 0.187], ["Si", 0.5385, 0.0607, 0.4016], ["O", 0.0907, 0.9393, 0.141], ["O", 0.8282, 0.0145, 0.2938], ["Si", 0.8042, 0.8917, 0.5661], ["Ga", 0.6132, 0.0515, 0.653], ["Si", 0.0259, 0.0482, 0.1008], ["O", 0.2377, 0.6325, 0.5505], ["Ga", 0.6728, 0.591, 0.4555], ["Ga", 0.2273, 0.1247, 0.6751], ["Si", 0.6942, 0.2375, 0.7528], ["O", 0.7813, 0.1759, 0.1667], ["O", 0.2688, 0.0354, 0.0976], ["O", 0.2778, 0.2344, 0.0726], ["O", 0.7832, 0.0129, 0.5015], ["Ga", 0.8503, 0.0207, 0.7806], ["O", 0.7916, 0.3579, 0.0643], ["O", 0.2957, 0.8045, 0.6708], ["Si", 0.3356, 0.5459, 0.1123], ["Ga", 0.5253, 0.8082, 0.4226], ["O", 0.1183, 0.8107, 0.5452], ["O", 0.1624, 0.9802, 0.6568], ["O", 0.5788, 0.9364, 0.3809], ["O", 0.8723, 0.6477, 0.8129], ["Ga", 0.094, 0.1646, 0.4294], ["Ga", 0.2826, 0.7301, 0.3005], ["O", 0.511, 0.3573, 0.5768], ["Ga", 0.0223, 0.0324, 0.6114], ["Ga", 0.7815, 0.7579, 0.3359], ["O", 0.3934, 0.7355, 0.4013], ["O", 0.9019, 0.0163, 0.0961], ["O", 0.5538, 0.0952, 0.5273], ["O", 0.8932, 0.3916, 0.4876], ["O", 0.4463, 0.3441, 0.9987], ["O", 0.7133, 0.2719, 0.8786], ["Si", 0.0936, 0.0449, 0.8638], ["O", 0.6373, 0.7182, 0.3775], ["Si", 0.7405, 0.3839, 0.9466], ["Ga", 0.572, 0.8185, 0.6891], ["O", 0.829, 0.7849, 0.2047], ["O", 0.8564, 0.3534, 0.2706], ["O", 0.3568, 0.3486, 0.7293], ["O", 0.9957, 0.0737, 0.777], ["O", 0.3575, 0.1436, 0.6245], ["Ga", 0.2969, 0.9958, 0.3661], ["O", 0.7876, 0.9728, 0.8999], ["Ga", 0.7755, 0.4181, 0.5678], ["Ga", 0.8103, 0.723, 0.0771], ["O", 0.1082, 0.1626, 0.5836], ["Ga", 0.4055, 0.6454, 0.5305], ["O", 0.1284, 0.9219, 0.8742], ["Ga", 0.1658, 0.5679, 0.9038], ["O", 0.061, 0.0922, 0.9811], ["O", 0.5697, 0.1937, 0.7276], ["O", 0.7545, 0.5684, 0.5994], ["O", 0.7179, 0.7961, 0.9947], ["Si", 0.5381, 0.4152, 0.4669], ["O", 0.0212, 0.6255, 0.525], ["O", 0.2399, 0.5165, 0.7785], ["Si", 0.6977, 0.9246, 0.9848], ["O", 0.6008, 0.1546, 0.3279], ["O", 0.9882, 0.0501, 0.4536], ["O", 0.8415, 0.1978, 0.4112], ["O", 0.4222, 0.0878, 0.8984], ["Si", 0.9045, 0.5612, 0.906], ["O", 0.6258, 0.7132, 0.771], ["O", 0.7013, 0.9847, 0.1051], ["O", 0.2904, 0.9303, 0.4939], ["Ga", 0.7565, 0.6674, 0.7284], ["O", 0.519, 0.958, 0.7401], ["O", 0.8284, 0.4539, 0.881], ["Ga", 0.2422, 0.8301, 0.9027], ["O", 0.647, 0.3315, 0.2173], ["O", 0.6828, 0.9104, 0.6296], ["O", 0.7383, 0.3302, 0.6756], ["Si", 0.4992, 0.4633, 0.9652], ["O", 0.2462, 0.8167, 0.0517], ["Si", 0.382, 0.316, 0.1093], ["Si", 0.4702, 0.9675, 0.8678], ["O", 0.5083, 0.7608, 0.5669], ["O", 0.4569, 0.5498, 0.0547], ["O", 0.3296, 0.6385, 0.2007], ["O", 0.8141, 0.6209, 0.3995]]}, "structure_after_r2scan": {"lattice_angstrom": [[12.349, -0.023, -0.031], [-0.023, 12.28, -0.175], [-0.031, -0.175, 12.158]], "sites_fractional": [["O", 0.0349, 0.2893, 0.3823], ["Ga", 0.2584, 0.66, 0.7045], ["Si", 0.1335, 0.6888, 0.4833], ["Ga", 0.8931, 0.6853, 0.5138], ["Si", 0.3617, 0.4704, 0.7444], ["O", 0.2033, 0.1256, 0.8357], ["O", 0.3452, 0.4258, 0.1708], ["O", 0.0629, 0.1553, 0.1824], ["O", 0.8525, 0.8298, 0.4482], ["Si", 0.2197, 0.9148, 0.1349], ["O", 0.6291, 0.4517, 0.9577], ["Si", 0.907, 0.3162, 0.3944], ["O", 0.3822, 0.8773, 0.88], ["O", 0.901, 0.9486, 0.6504], ["Si", 0.8015, 0.0513, 0.1686], ["Ga", 0.4489, 0.2496, 0.6529], ["O", 0.2013, 0.6999, 0.8425], ["Ga", 0.2973, 0.1212, 0.9684], ["O", 0.7472, 0.1131, 0.7244], ["Si", 0.2234, 0.8796, 0.5922], ["O", 0.8765, 0.6109, 0.0228], ["O", 0.2698, 0.8873, 0.2584], ["O", 0.5774, 0.9529, 0.942], ["O", 0.2426, 0.5277, 0.0189], ["O", 0.506, 0.5413, 0.4667], ["O", 0.4915, 0.3365, 0.3675], ["Si", 0.8578, 0.0718, 0.414], ["O", 0.2052, 0.1182, 0.3435], ["Si", 0.5515, 0.2592, 0.276], ["O", 0.4571, 0.2373, 0.1837], ["O", 0.4159, 0.0745, 0.354], ["O", 0.6696, 0.4301, 0.45], ["Si", 0.7722, 0.3088, 0.1871], ["O", 0.1573, 0.6936, 0.3546], ["O", 0.4544, 0.4828, 0.838], ["O", 0.818, 0.7625, 0.6232], ["O", 0.0288, 0.5267, 0.8952], ["O", 0.3917, 0.5779, 0.6673], ["Ga", 0.2083, 0.1563, 0.1941], ["Si", 0.5373, 0.0597, 0.3998], ["O", 0.0923, 0.9438, 0.1465], ["O", 0.8318, 0.0195, 0.2935], ["Si", 0.803, 0.8926, 0.5645], ["Ga", 0.6118, 0.0503, 0.6528], ["Si", 0.0297, 0.0519, 0.1047], ["O", 0.239, 0.6339, 0.5468], ["Ga", 0.6711, 0.588, 0.4613], ["Ga", 0.2292, 0.1308, 0.6764], ["Si", 0.6938, 0.235, 0.7562], ["O", 0.7857, 0.1801, 0.1659], ["O", 0.2701, 0.0378, 0.1026], ["O", 0.2778, 0.2369, 0.0775], ["O", 0.7834, 0.0134, 0.5012], ["Ga", 0.8511, 0.0209, 0.7816], ["O", 0.7889, 0.3657, 0.0711], ["O", 0.2876, 0.8075, 0.6783], ["Si", 0.3386, 0.5442, 0.1061], ["Ga", 0.5212, 0.8061, 0.4245], ["O", 0.1216, 0.8129, 0.5374], ["O", 0.1622, 0.9852, 0.6521], ["O", 0.5717, 0.9332, 0.3797], ["O", 0.8691, 0.6393, 0.8049], ["Ga", 0.0928, 0.1703, 0.4358], ["Ga", 0.284, 0.732, 0.295], ["O", 0.5182, 0.3561, 0.5813], ["Ga", 0.0222, 0.0368, 0.6143], ["Ga", 0.7743, 0.7516, 0.3366], ["O", 0.394, 0.7288, 0.3967], ["O", 0.9061, 0.0205, 0.0953], ["O", 0.5569, 0.0988, 0.5262], ["O", 0.8892, 0.3975, 0.4981], ["O", 0.4466, 0.3412, 0.9955], ["O", 0.7155, 0.2677, 0.8844], ["Si", 0.0969, 0.0453, 0.8635], ["O", 0.6349, 0.7154, 0.3856], ["Si", 0.7414, 0.3836, 0.9496], ["Ga", 0.5702, 0.82, 0.6898], ["O", 0.8187, 0.7803, 0.2053], ["O", 0.8567, 0.3567, 0.278], ["O", 0.3476, 0.3449, 0.7105], ["O", 0.9965, 0.0745, 0.7796], ["O", 0.3602, 0.1354, 0.6248], ["Ga", 0.2968, 0.9986, 0.3732], ["O", 0.7903, 0.9696, 0.8993], ["Ga", 0.7668, 0.4172, 0.5736], ["Ga", 0.8041, 0.7235, 0.0724], ["O", 0.1086, 0.1691, 0.5904], ["Ga", 0.4041, 0.6414, 0.5266], ["O", 0.1322, 0.9224, 0.868], ["Ga", 0.1667, 0.5643, 0.9014], ["O", 0.0688, 0.0911, 0.9847], ["O", 0.569, 0.1933, 0.7303], ["O", 0.7309, 0.5635, 0.6063], ["O", 0.7132, 0.7969, 0.9915], ["Si", 0.5383, 0.4108, 0.4682], ["O", 0.0243, 0.6283, 0.5179], ["O", 0.2385, 0.5129, 0.7733], ["Si", 0.6982, 0.9261, 0.983], ["O", 0.6014, 0.1477, 0.3227], ["O", 0.9877, 0.0547, 0.4573], ["O", 0.8415, 0.2016, 0.4181], ["O", 0.4205, 0.0898, 0.9015], ["Si", 0.9038, 0.5591, 0.9011], ["O", 0.6277, 0.722, 0.7748], ["O", 0.7056, 0.9866, 0.1054], ["O", 0.2987, 0.9252, 0.4966], ["Ga", 0.7524, 0.6677, 0.7246], ["O", 0.5172, 0.96, 0.7392], ["O", 0.8305, 0.4484, 0.8824], ["Ga", 0.2449, 0.8316, 0.8995], ["O", 0.6475, 0.3297, 0.2233], ["O", 0.6804, 0.9091, 0.6247], ["O", 0.7396, 0.3253, 0.6794], ["Si", 0.4994, 0.4583, 0.9582], ["O", 0.2438, 0.8199, 0.05], ["Si", 0.3857, 0.3163, 0.109], ["Si", 0.4705, 0.9705, 0.8691], ["O", 0.5011, 0.7604, 0.5689], ["O", 0.4573, 0.5501, 0.045], ["O", 0.3298, 0.6455, 0.1875], ["O", 0.8115, 0.6187, 0.4036]]}, "run_times": ["r²SCAN and HSE06 on the channel's crystal in our DFT code (8 atoms): 279 s on 16 vCPUs (AMD EPYC).", "melt, quench and vibrations of the glass with PET-MAD, 6 runs (121 atoms): 2,472 to 2,570 s each on 4 vCPUs (AMD EPYC).", "r²SCAN relaxation of the glass in our DFT code, 6 runs (121 atoms): 271 to 536 s each on 16 vCPUs (AMD EPYC, Intel Xeon).", "levels of the glass in our DFT code, once with HSE06 and twice with dielectric-dependent PBE0, 6 runs (121 atoms): 306 to 722 s each on 16 vCPUs (AMD EPYC).", "melt and quench of the insulator on the channel with PET-MAD, 10 runs (265 atoms): 557 to 1,673 s each on 16 vCPUs (AMD EPYC, Intel Xeon).", "r²SCAN relaxation of the stack in our DFT code, 10 runs (265 atoms): 270 to 821 s each on 16 vCPUs (AMD EPYC, Intel Xeon)."]}